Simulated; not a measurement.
{"formula": "Sc5Sb", "space_group": "P-62m", "property": "Bader charges", "method": {"name": "r²SCAN, with Bader's analysis of the density", "program": "our DFT code", "known_error": "In our tests on over 100 crystals, our DFT code's and VASP's mean charges of an element differed by 0.01 e in the median, and by about 0.3 e at most, in perchlorates, where our DFT code's match a calculation with all the electrons."}, "notes": ["Sites are numbered by element in the order of the structure's list, and are given only where an element's atoms differ by 0.05 e or more.", "A range is over the atoms of one site, which the magnetic order or its distortion makes unlike.", "A Bader charge is not an oxidation state: in a salt it's usually smaller, and in an alloy it also counts how the atoms share the space.", "Our own script averages the atoms' charges, and gives any maximum of the density on a bond between two like atoms of a non-metal or metalloid to those atoms.", "Electrons between the atoms, as in an electride, count as an atom's unless the density has a maximum there.", "The values leave out spin–orbit coupling."], "caution": "The crystal's structure or ground state is in some doubt; see the notes after the results.", "structure": {"cell": {"a": 5.599, "c": 5.16}, "sites": [["Sc", "2c", "1/3", "2/3", 0], ["Sc", "3g", 0.3147, 0, 0.5], ["Sb", "1a", 0, 0, 0]], "relaxed_in": "r²SCAN", "starting_structure": "a calculated one from the Alexandria database"}, "values": {"mean_charges_e": {"Sc": 0.46, "Sb": -2.28}, "charges_of_unlike_sites_e": {"Sc1": {"from": 0.34, "to": 0.43}, "Sc2": {"from": 0.48, "to": 0.53}}, "mean_basin_volumes_Å3": {"Sc": 20.1, "Sb": 39.3}}, "ground_state": {"method": "r²SCAN", "program": "our DFT code", "energy_above_hull_meV_per_atom": 119, "magnetic_order": "ferrimagnetic", "kind_of_order_is_decided_in_this_method": false}, "notes_on_the_results": {"notes": ["The remaining notes are on the crystal's structure and ground state.", "The magnetic order is undecided, since the lowest states are too close to rank with confidence. DFT often gives a metal weak moments that the real one lacks, so this one's may not be real.", "In its magnetic order, a distortion shifts atoms by up to 0.02 Å, which is averaged out in the structure that is given."]}, "run_times": {"this_property": ["Our DFT code, r²SCAN single point with Bader charges (24 atoms, 243 k-points, spin-polarised): 4.5 min on 16 vCPUs (Intel Xeon)."]}}